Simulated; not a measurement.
{"formula": "K8BaSe6", "space_group": "I-42m", "property": "optical response and colour of a metal", "method": {"name": "r²SCAN+rVV10", "program": "dft", "known_error": "In our tests on 21 metals, its reflectance near 633 nm missed the measured one by 4 percentage points in the median, but by 19 to 28 in copper, TiN and AuAl₂, and in an earlier test by 38 in VN."}, "notes": ["The spectrum is that of independent particles, without local fields or spin–orbit coupling. The free electrons' damping isn't calculated, but taken as 0.1 eV. The transitions between bands are smeared by 0.1 eV, and their lifetimes, which would smooth peaks and dips, are left out.", "A reflectance is a flat surface's at normal incidence, and the colour is that of its mirror reflection in daylight. They and ε are means over polarisations. The film is free-standing and has that mean ε, and the sunlight is AM1.5G. The sphere is far smaller than the wavelength, and a value for a range is a mean over photon energy. The dip is the lowest clear local minimum from 390 to 750 nm, and its place is only rough.", "The lowest plasmon is taken as the first energy at which ε₁ rises through zero with an ε₂ under 2, or under 5 if that zero is sharp. The strongest peak of energy loss can lie far higher."], "caution": "Some of these results are doubtful; see the notes after them.", "values": {"unscreened_plasma_energy_of_free_electrons_eV": 2.27, "least_unscreened_plasma_energy_over_polarisations_eV": 0.35, "polarisation_of_plasmon_and_onset": "along c", "lowest_plasmon_eV": 1.98, "interband_onset_eV": null, "width_of_clear_window_above_plasmon_eV": 1.71, "reflectance_percent": {"450 nm": 11, "550 nm": 9, "633 nm": 21, "650 nm": 26}, "permittivity_at_633_nm": {"ε1": 2.8, "ε2": 0.08}, "dip_in_reflectance": {"wavelength_nm": 560, "reflectance_percent": 9}, "interband_ε2": {"0.5 eV": 0.63, "0.75 eV": 0.3, "1 eV": 0.13, "1.25 eV": 0.07, "1.5 eV": 0.03, "2 eV": 0.02, "3 eV": 0.04, "5 eV": 4.7}, "colour_CIELAB": {"L*": 38, "a*": 16, "b*": -2, "C*": 16}, "sunlight_absorbed_by_an_opaque_piece_percent": 74, "daylight_through_a_10_nm_film_percent": 98, "width_of_hyperbolic_range_eV": 1.59, "absorption_of_a_small_sphere_in_water_um2_per_um3": {"400 to 700 nm": 0.77, "700 to 1350 nm": 17}, "mean_interband_ε2_from_800_to_2500_nm": 0.19}, "structure": {"cell": {"a": 12.957, "c": 5.593}, "sites": [["K", "16j", 0.0898, 0.2797, 0.2612], ["Ba", "2a", 0, 0, 0], ["Se", "4c", 0, 0.5, 0], ["Se", "8i", 0.1552, 0.1552, 0.7586]], "relaxed_in": "r²SCAN+rVV10", "starting_structure": "a guess, made by putting other elements into a structure that a learned potential had relaxed, and scaling its cell"}, "ground_state": {"method": "r²SCAN+rVV10", "program": "dft", "energy_above_hull_meV_per_atom": 27, "magnetic_order": "none"}, "notes_on_the_results": {"notes": ["The free electrons' plasma energy is 2.27 eV (0.4 across c and 3.9 along c). The plasmon is given for light polarised along c, where the crystal conducts best. With the transitions between bands, the lowest plasmon lies at 1.98 eV, where that polarisation's ε₁ rises through zero and ε₂, with the free electrons' part, is 0.23. By axis, the lowest plasmons are: none under 8 eV (a zero at 0.10 eV is too damped) across c and 1.98 eV along c.", "Up to 8 eV, the mean ε₂ of the transitions between bands has a local peak of 5.4 at 5.4 eV. For light polarised along c, the ε₂ of the transitions between bands is already over 1 at 0.3 eV, the lowest energy that is looked at, so no onset is given. But it falls under 1 higher up. Counting only energies below 5 eV, it stays there longest from 0.56 eV, and that stretch ends at 3.69 eV. It stays under 1 from the plasmon up to 3.69 eV, which is a clear window of 1.71 eV.", "At 633 nm, by axis, ε is 4.3 + 0.01i across c and −0.10 + 0.24i along c. Depending on the polarisation, it reflects 12% across c and 38% along c, a contrast of 26 points.", "Between 0.5 and 5 eV, a small sphere of it in water absorbs with its most prominent peak at 1.46 eV, where its cross-section for each volume is 89 μm² per μm³ and ε is −3.5 + 0.59i for the polarisation that absorbs most. The sphere's plasmon needs ε₁ near −3.5 and a small ε₂.", "From 0.33 eV to 1.92 eV the crystal is hyperbolic: ε₁ is negative for one polarisation and positive for another, and in both larger in size than ε₂. The loss matters least at 1.24 eV, where ε is 3.9 + 0.02i across c and −6.3 + 0.98i along c. Its lower end is set by the positive ε₁, and just beyond it ε is 1.9 + 2.0i across c. Its upper end is set by the negative ε₁, and just beyond it ε is −0.23 + 0.25i along c.", "Its free electrons move almost only along one direction. Such a metal often opens a gap by a Peierls distortion, which needs a larger cell or less symmetry than the relaxation allows."]}, "run_times": {"this_property": ["r²SCAN+rVV10 single point with independent-particle optics (15 atoms, 160 k-points, 80-point k-mesh for the optics, 221 bands, k·p interpolation between the k-points): 91 s on 16 vCPUs (Intel Xeon)."]}}